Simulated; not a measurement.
{"formula": "Hg2GeO4", "space_group": "Fddd", "property": "surface energy and band edges", "of": {"face": "(1 0 0)", "termination": "2 O, with Hg2Ge at 0.96 Å beneath it as cut"}, "method": {"name": "r²SCAN on a slab, with HSE06 for the band edges that are marked so", "program": "dft", "known_error": "In our tests on ten faces, ionisation energies were on average 0.4 eV off in HSE06 and 0.8 in r²SCAN, and up to 1.1 and 1.7 too low (MgO), and seven faces' affinities 0.3 and 0.4 eV off on average, and up to 0.9 and 1.2; the surface energy is untested."}, "notes": ["Layers, chains or molecules can stay where the learned potential left them, with forces under the limit, so the outer atoms' moves are unsure.", "The cut isn't flat, but goes round some atoms.", "The cut breaks 6.4 Hg–O (2.06 Å) bonds per nm², besides 12.9 Hg–O (2.69 Å) contacts, for the two new faces together.", "The slab is bare and stoichiometric. A learned potential (PET-OMat) chose its cut and starting positions, from which r²SCAN relaxed it, with its middle held. A reconstruction may have been missed.", "The values leave out spin–orbit coupling.", "The remaining notes are on the crystal's structure and ground state.", "The gap in r²SCAN is typically 20 to 30% too narrow, by our tests."], "caution": "Some of these results are doubtful; see the notes after them.", "values": {"surface_energy_J_per_m2": 0.69, "ionisation_energy_eV": 7.08, "electron_affinity_eV": 5.5, "ionisation_energy_hse06_eV": 7.72, "electron_affinity_hse06_eV": 5.24, "gap_at_face_eV": 1.58, "tensile_surface_stress_averaged_over_directions_N_per_m": -0.3, "outer_atoms_move_out_from_slab_middle_A": {"O": 0.59}}, "structure": {"origin_choice": 2, "cell": {"a": 6.686, "b": 10.81, "c": 11.49}, "sites": [["Hg", "16f", 0.125, 0.4481, 0.125], ["Ge", "8a", 0.125, 0.125, 0.125], ["O", "32h", 0.0191, 0.272, 0.4589]], "relaxed_in": "r²SCAN", "starting_structure": "a measured one from the Crystallography Open Database", "slab": {"atoms": 84, "thickness_A": 20.1, "surface_cell": {"a": 7.89, "b": 7.89, "gamma": 93.5}}}, "ground_state": {"method": "r²SCAN", "program": "dft", "energy_above_hull_meV_per_atom": 2, "magnetic_order": "none"}, "notes_on_the_results": {"notes": ["Relaxing forms new Hg–O bonds of 1.96 Å in place of severed ones.", "It moves Hg atoms by up to 1.4 Å, so the values are of a face that has rearranged, and may no longer end as it was cut."]}, "run_times": {"this_property": ["The learned potential PET-OMat, first guess at the structure, which DFT may not use (14 atoms): 10 s on 4 vCPUs (AMD EPYC).", "The learned potential PET-OMat, screening and relaxations of candidate slabs, 3 runs (at most 128 atoms): from 93 s (1 face) to 7.3 min (13 faces) on 16 vCPUs (Intel Xeon), summing to 11 min.", "r²SCAN relaxation in a fixed cell, 8 runs (9 k-points, cell with vacuum): from 13 s (28 atoms, 5 steps) to 44 s (84 atoms, 7 steps) on 16 vCPUs (AMD EPYC), summing to 3.4 min.", "r²SCAN single point, 8 runs: from 7 s (14 atoms, 80 k-points) to 34 s (56 atoms, 4 k-points, cell with vacuum) on 4 vCPUs (AMD EPYC), summing to 2.4 min.", "r²SCAN single point, 7 runs (cell with vacuum): from 15 s (56 atoms, 9 k-points) to 38 s (56 atoms, 16 k-points) on 16 vCPUs (AMD EPYC), summing to 2.8 min.", "r²SCAN single point with band energies, 4 runs (bands at 20 k-points, cell with vacuum): from 26 s (42 atoms, 16 k-points) to 62 s (84 atoms, 9 k-points) on 16 vCPUs (AMD EPYC), summing to 3.1 min.", "r²SCAN single point with band energies, 2 runs (14 atoms, bands at 1 k-point): 7 s (45 k-points) and 7 s (32 k-points) on 4 vCPUs (AMD EPYC).", "HSE06 single point with band energies (14 atoms, 45 k-points, bands at 3 k-points): 19 s on 16 vCPUs (AMD EPYC).", "HSE06 single point, 4 runs (4 k-points, cell with vacuum): from 13 s (28 atoms) to 79 s (56 atoms) on 16 vCPUs (AMD EPYC), summing to 2.5 min.", "Together these used 6.3 vCPU-hours.", "These runs were for 4 cuts of its faces together."]}}